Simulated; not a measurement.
{"formula": "Na4UO5", "space_group": "I4/m", "property": "surface energy and band edges", "of": {"face": "(1 1 0)", "termination": "Na, with O at 0.33 Å beneath it as cut"}, "method": {"name": "r²SCAN on a slab, with HSE06 for the band edges that are marked so", "program": "dft", "known_error": "In our tests on ten faces, ionisation energies were on average 0.4 eV off in HSE06 and 0.8 in r²SCAN, and up to 1.1 and 1.7 too low (MgO), and seven faces' affinities 0.3 and 0.4 eV off on average, and up to 0.9 and 1.2; the surface energy is untested."}, "notes": ["The cut breaks 24.5 Na–O (2.33 to 2.67 Å) bonds per nm², for the two new faces together.", "The slab is bare and stoichiometric. A learned potential (PET-OMat) chose its cut and starting positions, from which r²SCAN relaxed it, with its middle held. A reconstruction may have been missed.", "The remaining notes are on the crystal's structure and ground state.", "Where empty 5f levels set the gap, that in r²SCAN can be far narrower than a hybrid functional's, and we haven't tested it against measurement.", "With spin–orbit coupling a gap in r²SCAN is usually too narrow, so it needn't be nearer the real one than the gap without."], "values": {"surface_energy_J_per_m2": 0.47, "ionisation_energy_eV": 4.54, "electron_affinity_eV": 2.14, "ionisation_energy_hse06_eV": 5.35, "electron_affinity_hse06_eV": 1.25, "gap_at_face_eV": 2.4, "tensile_surface_stress_averaged_over_directions_N_per_m": 0.1, "outer_atoms_move_out_from_slab_middle_A": {"Na": -0.14}}, "structure": {"cell": {"a": 7.487, "c": 4.633}, "sites": [["Na", "8h", 0.1953, 0.4045, 0], ["U", "2a", 0, 0, 0], ["O", "2b", 0, 0, 0.5], ["O", "8h", 0.0795, 0.7418, 0]], "relaxed_in": "r²SCAN", "starting_structure": "a calculated one from the Materials Project", "slab": {"atoms": 40, "thickness_A": 21.2, "surface_cell": {"a": 4.63, "b": 5.78, "gamma": 66.4}}}, "ground_state": {"method": "r²SCAN", "program": "dft", "energy_above_hull_meV_per_atom": 0, "magnetic_order": "none"}, "notes_on_the_results": {"notes": ["The band edges in HSE06 rest on its gap for the crystal, of 4.10 eV. Spin–orbit coupling, which is left out, may narrow this gap, as it does those of UO₃'s forms by 0.4 to 1.0 eV (Wei et al., 2025). Without it, HSE06's gaps for four of those are 0.3 to 1.3 eV wider than the measured ones.", "The values leave out spin–orbit coupling, which takes the crystal's gap from 2.40 to 2.08 eV, and can move both band edges.", "The remaining notes are on the crystal's structure and ground state.", "An estimate puts this formula's other structure higher. It rests on a stored DFT result in the DFT code's r²SCAN."]}, "run_times": {"this_property": ["The learned potential PET-OMat, first guess at the structure, which DFT may not use (10 atoms): 13 s on 4 vCPUs (AMD EPYC).", "The learned potential PET-OMat, screening and relaxations of candidate slabs, 3 runs (at most 128 atoms): from 48 s (1 face) to 6.0 min (14 faces) on 16 vCPUs (Intel Xeon), summing to 7.7 min.", "r²SCAN relaxation in a fixed cell, 6 runs (cell with vacuum): from 16 s (30 atoms, 12 k-points, 5 steps) to 22 s (80 atoms, 9 k-points, 6 steps) on 16 vCPUs, summing to 1.9 min.", "r²SCAN single point, 4 runs (cell with vacuum): from 10 s (40 atoms, 25 k-points) to 20 s (80 atoms, 9 k-points) on 16 vCPUs (AMD EPYC), summing to 53 s.", "r²SCAN single point, 8 runs: from 7 s (10 atoms, 5×5×5 k-mesh) to 30 s (50 atoms, 9 k-points, cell with vacuum) on 4 vCPUs (AMD EPYC), summing to 2.4 min.", "r²SCAN single point with band energies, 3 runs (cell with vacuum): from 23 s (40 atoms, 25 k-points, bands at 24 k-points) to 29 s (80 atoms, 9 k-points, bands at 11 k-points) on 16 vCPUs (AMD EPYC), summing to 77 s.", "r²SCAN single point with band energies (10 atoms, 81 k-points, bands at 1 k-point): 6 s on 4 vCPUs (AMD EPYC).", "HSE06 single point with band energies (10 atoms, 81 k-points, bands at 3 k-points): 36 s on 16 vCPUs (AMD EPYC).", "HSE06 single point, 3 runs (cell with vacuum): from 2.2 min (30 atoms, 9 k-points) to 8.5 min (50 atoms, 4 k-points) on 16 vCPUs (AMD EPYC), summing to 13 min.", "Together these used 7.0 vCPU-hours.", "These runs were for 3 cuts of its faces together."]}}